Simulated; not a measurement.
{"formula": "Pt2Al3", "space_group": "P-3m1", "property": "relaxed structure and ground state", "method": {"name": "PBE", "program": "VASP 6.6.1", "in_general": "The crystal is relaxed with density functional theory in VASP, a plane-wave PAW code, using PBE, a GGA functional, with spin. DFT starts from a learned potential's guess (PET-MAD or PET-OMat) where that lies near the starting structure, and from the starting structure too where the guess goes far. A few collinear magnetic orders are tried wherever a moment survives, and the relaxation keeps the starting symmetry unless such an order lowers it. All this is at 0 K, for perfectly ordered crystals, without zero-point energy, spin–orbit coupling, a Hubbard U or long-range dispersion forces. VASP gives the energies, forces and stresses, and our own optimiser moves the atoms and the cell, with the stress corrected for the finite cutoff."}, "structure": {"cell": {"a": 4.237, "c": 5.238}, "sites": [["Pt", "2d", "1/3", "2/3", 0.1672], ["Al", "1a", 0, 0, 0], ["Al", "2d", "1/3", "2/3", 0.6469]], "relaxed_in": "PBE", "starting_structure": "a calculated one from the Materials Project", "before_relaxation": {"space_group": "P-3m1", "cell": {"a": 4.207, "c": 5.189}, "sites": [["Pt", "2d", "1/3", "2/3", 0.1661], ["Al", "1a", 0, 0, 0], ["Al", "2d", "1/3", "2/3", 0.6468]]}}, "values": {"volume_Å3_per_atom": 16.29, "density_g_per_cm3": 9.61, "formation_energy_eV_per_atom": -0.992, "band_gap_eV": 0.0, "magnetic_order": "none"}, "notes_on_the_results": {"notes": ["Relaxed Pt₂Al₃: space group P-3m1, 5 atoms in the primitive cell, 16.29 Å³ per atom, 9.61 g/cm³", "Neighbours: Pt has 8 Al at 2.51 to 2.73 Å and 3 Pt at 3.01 Å. Al1 has 6 Pt at 2.60 Å and 6 Al at 3.07 Å. Al2 has 5 Pt (1 at 2.51, 3 at 2.63 and 1 at 2.73 Å) and 6 Al (3 at 2.89 and 3 at 3.07 Å).", "Formation energy: −0.992 eV per atom, from fcc Pt (space group Fm-3m) and fcc Al (space group Fm-3m).", "Magnetism: no moments. No lower state came from starting with parallel spins.", "Band gap (PBE): none, so it is a metal. The density of states at the Fermi level, averaged over about 0.1 eV, is 0.18 per eV per atom."]}, "run_times": {"this_calculation": ["VASP, PBE single point, 4 runs (5 atoms): from 9 s (288 k-points, light settings) to 28 s (800 k-points) on 16 vCPUs, summing to 76 s.", "The learned potential PET-OMat, finite-difference Hessian to precondition DFT's relaxation (5 atoms): 12 s on 4 vCPUs (AMD EPYC).", "VASP, PBE relaxation (5 atoms, 288 k-points, 2 steps): 20 s on 16 vCPUs (Intel Xeon).", "VASP, PBE single point with band energies (5 atoms, 486 k-points, bands at 170 k-points): 27 s on 16 vCPUs (Intel Xeon).", "Together these used 34 vCPU-minutes."]}}